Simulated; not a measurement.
{"property": "capture of carriers at a defect's level", "host": "monoclinic ZrO₂", "formula": "ZrO2", "space_group": "P2_1/c", "defect": "a vacancy of O", "symbol": "v_O", "level": "(+1/0)", "lies_on": "site 2 of O's 2 kinds (3 Zr at a mean 2.09 Å in the crystal)", "method": "Every value is calculated by DFT, and not measured, in our plane-wave PAW DFT code. Each is under its method's name: the screened hybrid HSE06; DD-r²SCAN, which is r²SCAN with a share of 1/ε∞ = 0.206 of unscreened exact exchange; the middle-range hybrid HISS; or plain r²SCAN, whose gap is too narrow. The cell has 144 sites, on r²SCAN's lattice, with one mean-value k-point and smooth cutoffs centred on 510 eV (HSE06 and HISS) and 540 eV (DD-r²SCAN and r²SCAN). Each charge's start came from a search of many sites, shapes and spins in r²SCAN and HSE06, on an earlier build. HSE06 relaxed those starts. To find two states that a downhill path joins, one charge's structure is then given the other charge and relaxed. Each method relaxed both states at those spins, and followed each along the line through the minima, with closed shells kept unpolarised. Lower electronic states were searched for at both minima's structures, and not at the other points. The points take a looser SCF tolerance than the default, which moved a test's energy by under 0.2 meV. Where the carrier leaves its orbital on the defect, the difference of the two curves is extended as a straight line. Levels have Kumagai and Oba's correction (Phys. Rev. B 89, 195205), and count from that method's own band edges. The ions beyond the cell are added, as a second vibration that a point charge displaces, to the relaxation energies, Huang–Rhys factors, light, barriers and cross-sections. Cross-sections follow Alkauskas, Yan and Van de Walle (Phys. Rev. B 90, 075202), on each method's anharmonic curves. All take HSE06's electron–phonon coupling with the bands within 26 meV of the edge, uncorrected for the cell's charge, and a point charge's Sommerfeld factor at HSE06's harmonic mean mass. That analysis is by our own code. There is no spin–orbit coupling, dispersion term, vibrational entropy or narrowing of the gap by vibrations.", "lab_check": {"result": "This kind missed most of the marks that were set before it was compared with measurements. Only its levels passed. The figures are HSE06's, mostly for Si, Ge and GaN, and no gate oxide or silicon nitride was checked.", "levels": "Passed in HSE06 and DD-r²SCAN, and missed in the other two. 55 of 57 were found, and missed by 0.13 eV on average (10% of the gap), and by up to 0.67. DD-r²SCAN's missed by 0.13, HISS's by 0.18 and r²SCAN's by 0.28. Differences within a host missed by 0.14 eV, which is 90% of their mean size, though those over 0.2 eV had the right sign in 93% of pairs. The only three in oxides (Ga₂O₃ and ZnO) were all about 0.4 eV too shallow (34 to 71% of their depth). HSE06's gaps of GaN and AlN are 8% too narrow, and the other hybrids' 5 to 16% too wide. Oxides' gaps may be further off.", "relaxation_energies": "Missed. 20 were too large by 0.17 eV on average (53% of the measured mean), as an offset and not a factor, and the other hybrids' were larger still. In GaN about 0.07 eV of that comes from how the measured ones are defined. Changes within a host were good to 28%, and those over 0.1 eV had the right sign in 96% of pairs. Ten phonon energies were 37% too low, largely as they leave out the ions beyond the cell.", "light": "Missed. All 16 energies were too low, by 0.45 eV on average (17%; DD-r²SCAN's missed by 12% and HISS's by 11%) and by up to 1.3 in ZnO, though changes over 0.2 eV within a host all had the right sign. Ten widths in GaN were within 11% on average, but their order was unreliable.", "cross_sections": "Missed badly. 30 of 44 got a value. The 16 that release under three times their relaxation energy were off by a median factor of 10, and by up to 10⁵. The other 14 were off by a median factor of about 6,000, and by up to 10¹⁰ or more, nearly all too low, as were all 7 at attractive centres.", "barriers": "Missed. The cross-sections' own had a value for only 11, which missed by 0.02 eV on average, or as much as their size. Of the 16 classical barriers on the curves, 8 were under 0.1 eV, and the rest were 0.12 to 2.3 eV. So a high barrier or a small cross-section here doesn't show that the real capture is slow."}, "known_error": "A random sample, of 69 levels of 25 defects, was repeated in HSE06 in a cell about twice as large, at one k-point. In gaps over 2 eV the levels moved by 0.3% of the gap on average, the relaxation energies by 1.5% of their mean and the barriers by 5% of theirs. In narrower gaps those were 1.3%, 7% and 27%, the last mostly in a few cases. Cross-sections typically moved under twofold, but at worst by over 10⁵ (in Ge). By the later, fuller set of those repeats, about one in nine distances between the minima, and one in seven Huang–Rhys factors, moved by 10% or more. Searching 26 crossings in all coordinates changed their barriers by about 20% of their mean, and lowered 5 by over 0.1 eV. In a small cell, VASP's HSE06 repeated 172 sums of the two relaxation energies to 0.3% of their mean in the wider gaps, and to 0.5% in the narrower. In one more it ended in another electronic state, and was 55% higher. A barrier that rests on an extended curve is rough. Searching 61 defects again, with three times the random moves, found a lower state at 7 of their 183 stable charges (4%).", "definitions": "Q is the mass-weighted distance along the straight line from the higher charge's minimum (x = 0) to the lower's (x = 1). A charge's relaxation energy is its energy at the other's structure above its own minimum. Its phonon energy is from the cell's curvature along Q about that minimum, and its Huang–Rhys factor counts the phonons in its relaxation. A barrier on the curves is the least classical energy at which the two states meet, with the carrier at its band's edge. Tunnelling or a crossing off the line can make a real activation energy far lower, and a repulsive centre's field adds to it. Marcus's is (released − λ)²/4λ, for the mean relaxation energy λ, where the two are within twofold. A capture is inverted if it releases more than the final charge's relaxation energy. Light's energies are vertical ones, between the level and that band's edge. They're given where they lie in the gap and both charges keep the carrier on the defect, and don't show that it glows. A width is at half height, for a Gaussian. It takes one vibration along the line for all those in the cell, and so is narrower than they would give wherever soft and stiff ones both take part. A cross-section is for direct capture by many phonons alone, into one final structure, and is the coefficient over √(3kT/m), with the density-of-states mass. It leaves out capture through excited or hydrogen-like states, other vibrations, Auger capture and light, so a real one can be far larger. The carrier is taken to be in its band, though many oxides trap holes by themselves. A host's atom between the sites, with an empty site beside it, has sometimes just swung aside by about 1 Å, with its bonds whole. A small v is a vacancy.", "notes_with_values_in_HSE06_unless_they_name_another_method": ["In this host HSE06 traps a hole with no defect, about 0.18 eV from its band's edge. So a defect binds one only by as much as its level is deeper than that.", "Some of these results are doubtful; see the notes after them."], "band_gap_eV": {"HSE06": 5.29, "DD-r²SCAN": 6.01, "HISS": 6.14, "r²SCAN": 4.15}, "level_above_valence_band_eV": {"HSE06": 4.15, "DD-r²SCAN": 4.56, "HISS": 4.79, "r²SCAN": 3.39}, "distance_between_the_minima_u½Å": {"HSE06": 2.36, "DD-r²SCAN": 2.31, "HISS": 2.35, "r²SCAN": 2.19}, "longest_move_of_an_atom_Å": {"HSE06": 0.17, "DD-r²SCAN": 0.17, "HISS": 0.17, "r²SCAN": 0.15}, "part_of_each_relaxation_energy_from_ions_beyond_the_cell_eV": 0.27, "states": [{"charge": 1, "net_spin_μB": 1, "structure_in_HSE06": "A 3-fold site of O is empty.", "relaxation_energy_eV": {"HSE06": 0.94, "DD-r²SCAN": 0.95, "HISS": 1.01, "r²SCAN": 0.85}, "phonon_energy_meV": {"HSE06": 33, "DD-r²SCAN": 33, "HISS": 34, "r²SCAN": 32}, "Huang_Rhys_factor": {"HSE06": 24.0, "DD-r²SCAN": 24.0, "HISS": 25.0, "r²SCAN": 21.0}}, {"charge": 0, "net_spin_μB": 0, "structure_in_HSE06": "A 3-fold site of O is empty.", "relaxation_energy_eV": {"HSE06": 0.86, "DD-r²SCAN": 0.88, "HISS": 0.93, "r²SCAN": 0.76}, "phonon_energy_meV": {"HSE06": 30, "DD-r²SCAN": 31, "HISS": 32, "r²SCAN": 30}, "Huang_Rhys_factor": {"HSE06": 22.0, "DD-r²SCAN": 23.0, "HISS": 24.0, "r²SCAN": 19.0}}], "electron_capture": {"reaction": "v_O(+1) + e⁻ → v_O(0)", "centre": "attractive", "energy_released_eV": {"HSE06": 1.14, "DD-r²SCAN": 1.45, "HISS": 1.35, "r²SCAN": 0.76}, "barrier_on_the_curves_eV": {"HSE06": 0.03, "HISS": 0.06, "r²SCAN": 0.0}, "Marcus's_barrier_eV": {"HSE06": 0.02, "DD-r²SCAN": 0.08, "HISS": 0.04, "r²SCAN": 0.0}, "emitted_light_eV": {"HSE06": 0.28, "DD-r²SCAN": 0.57, "HISS": 0.42}, "absorbed_light_that_frees_the_carrier_eV": {"HSE06": 2.08, "DD-r²SCAN": 2.4, "HISS": 2.36, "r²SCAN": 1.61}, "doubts_on_the_cross_section": "An attractive centre often captures much faster through its hydrogen-like states.", "direct_multiphonon_cross_section_at_300_K_cm²": {"HSE06": 7e-15, "DD-r²SCAN": 1e-15, "HISS": 3.3e-15, "r²SCAN": 1.1e-14}, "its_range_among_the_hybrids_in_decades": 0.8, "in_HSE06": {"coupling_eV_per_u½Å": 0.0073, "coupling_taken_at": "v_O(0)", "Sommerfeld_factor_at_300_K": 9.7, "coefficient_at_300_K_cm³_per_s": 4.7e-08, "cross_section_cm²": {"150 K": 1.2e-14, "450 K": 5.1e-15}, "its_activation_energy_near_300_K_eV": -0.02}}, "hole_capture": {"reaction": "v_O(0) + h⁺ → v_O(+1)", "centre": "neutral", "energy_released_eV": {"HSE06": 4.15, "DD-r²SCAN": 4.56, "HISS": 4.79, "r²SCAN": 3.39}, "barrier_on_the_curves_eV": {"HSE06": "over 2.5", "DD-r²SCAN": "over 2.5", "HISS": "over 2.5"}, "Marcus's_barrier_eV": {"HSE06": "over 2.5", "DD-r²SCAN": "over 2.5", "HISS": "over 2.5", "r²SCAN": 2.08}, "emitted_light_eV": {"HSE06": 3.21, "DD-r²SCAN": 3.61, "HISS": 3.78, "r²SCAN": 2.54}, "its_width_at_0_K_eV": {"HSE06": 0.5, "DD-r²SCAN": 0.51, "HISS": 0.52, "r²SCAN": 0.49}, "absorbed_light_that_frees_the_carrier_eV": {"HSE06": 5.01, "DD-r²SCAN": 5.44, "HISS": 5.72}, "doubts_on_the_cross_section": "In HSE06 the capture releases over three times its relaxation energy, where one vibration gives far too little, and other routes usually take over. The coupling along the line is very weak, as it is where symmetry forbids it, so other vibrations, or a band just past the edge, may carry the capture.", "direct_multiphonon_cross_section_at_300_K_cm²": {"HSE06": "under 1e-24", "DD-r²SCAN": "under 1e-24", "HISS": "under 1e-24", "r²SCAN": "under 1e-24"}, "in_HSE06": {"coupling_eV_per_u½Å": 0.0021, "coupling_taken_at": "v_O(+1)", "Sommerfeld_factor_at_300_K": 1.0}}, "agreement_between_methods": {"the_level_lies": {"in the gap's upper half": "HSE06, DD-r²SCAN, HISS and r²SCAN"}, "the_lower_barrier_on_the_curves_is": {"the electron's": "HSE06, DD-r²SCAN, HISS and r²SCAN"}, "the_electron's_capture_is": {"inverted": "HSE06, DD-r²SCAN and HISS", "not inverted": "r²SCAN"}, "the_hole's_capture_is": {"inverted": "HSE06, DD-r²SCAN, HISS and r²SCAN"}, "range_of_λ_among_the_hybrids_as_percent_of_its_mean": 8}, "atoms_in_HSE06": {"orbital_that_takes_the_carrier": "By Löwdin's projections at x = 0.5 and one k-point, which can make like atoms differ, it has 28% on Zr1 (mostly d), 26% on Zr3 (mostly d) and 25% on Zr2 (mostly d), and 2% on the half of the atoms that is furthest from the defect.", "bonds_and_near_distances_that_change_most_Å_from_+1_to_0": ["Zr2–Zr1 4.148 → 3.884", "Zr2–O10 2.134 → 2.347", "Zr3–Zr2 3.614 → 3.402", "Zr3–Zr1 3.472 → 3.339", "O8–Zr1 2.193 → 2.277", "O7–Zr1 2.089 → 2.161", "Zr3–O9 2.096 → 2.167", "Zr4–O1 2.257 → 2.189", "O10–Zr5 2.306 → 2.251"], "shortest_distances_between_a_vacancy's_neighbours_Å": ["Zr–Zr 3.47 → 3.34 (3.35 in the perfect crystal)", "Zr–Zr 3.61 → 3.40 (3.44 in the perfect crystal)", "Zr–Zr 4.15 → 3.88 (3.94 in the perfect crystal)"], "columns": "atom | place at x = 0, in Å from the defect's middle | move to x = 1, in Å | moments at x = 0 and 1, in μB | Bader charges likewise", "nearest_atoms": ["Zr1 | 1.82 -1.14 0.30 | -0.10 0.05 -0.01 | 0.28 0.00 | 2.46 2.37", "Zr2 | -1.25 1.60 0.76 | 0.09 -0.12 -0.07 | 0.20 0.00 | 2.60 2.33", "Zr3 | -0.76 -0.70 -1.98 | 0.02 0.04 0.05 | 0.24 0.00 | 2.50 2.28", "O1 | -2.13 0.48 -0.88 | -0.10 0.00 -0.05 | 0.03 0.00 | -1.43 -1.42", "O2 | 0.96 -1.73 -1.55 | 0.00 0.00 -0.03 | 0.02 0.00 | -1.37 -1.36", "O3 | -0.37 0.75 2.49 | -0.01 0.03 0.04 | 0.02 0.00 | -1.36 -1.36", "O4 | 0.50 -2.51 1.04 | 0.01 -0.04 -0.01 | 0.01 0.00 | -1.35 -1.35", "O5 | 0.43 0.84 -2.60 | 0.00 0.01 -0.04 | 0.01 0.00 | -1.35 -1.35", "O6 | 0.54 2.57 0.96 | 0.01 0.03 0.02 | 0.01 0.00 | -1.35 -1.35", "O7 | 3.30 -2.23 -0.69 | -0.02 0.01 0.00 | 0.01 0.00 | -1.37 -1.38", "O8 | 2.88 -2.16 1.93 | -0.01 0.01 0.01 | 0.01 0.00 | -1.39 -1.39", "O9 | -1.44 -2.16 -3.33 | 0.00 -0.01 0.01 | 0.01 0.00 | -1.38 -1.39", "O10 | -2.28 3.06 1.93 | -0.03 0.03 0.02 | 0.01 0.00 | -1.38 -1.39", "Zr4 | -2.99 1.97 -2.34 | 0.00 -0.01 0.00 | 0.01 0.00 | 2.73 2.73", "Zr5 | -3.46 4.15 0.28 | 0.03 -0.03 0.01 | 0.00 0.00 | 2.73 2.73"]}, "curves_in_HSE06": {"columns": "x | Q in u½Å | the cell's energy in eV above its own minimum, of v_O(+1) | of v_O(0). Brackets mark a point that the curve leaves out, as one charge's electrons are changing their state there or before it, and a dash one that wasn't obtained.", "points": ["-1.78 | -4.20 | 2.514 | –", "-1.34 | -3.16 | 1.419 | (2.716)", "-0.90 | -2.13 | 0.616 | (1.947)", "-0.45 | -1.06 | 0.147 | 1.203", "0.00 | 0.00 | 0.000 | 0.588", "0.25 | 0.59 | 0.043 | 0.335", "0.50 | 1.18 | 0.171 | 0.150", "0.75 | 1.77 | 0.382 | 0.038", "1.00 | 2.36 | 0.673 | 0.000", "1.48 | 3.49 | 1.460 | 0.146", "1.97 | 4.65 | 2.575 | 0.610", "2.46 | 5.80 | 4.000 | 1.411", "2.96 | 6.98 | 5.796 | 2.613"]}, "host_crystal": {"primitive_cell_Å": ["5.1534 0.0000 -0.0098", "0.0000 5.2249 0.0000", "-0.8617 0.0000 5.2606"], "supercell_matrix": [[-1, -2, -1], [1, -2, 1], [-2, 1, 1]], "nearest_image_Å": 12.5, "means_over_directions_in_r²SCAN": {"optical_permittivity": 4.86, "static_permittivity": 20.1, "mean_longitudinal_optical_phonon_meV": 87}, "masses_of_one_band_and_valley_in_HSE06": {"electron": {"density_of_states": 3.1, "harmonic_mean": 1.4}, "hole": {"density_of_states": 3.3, "harmonic_mean": 2.6}}}, "notes_on_the_results": {"notes_with_values_in_HSE06_unless_they_name_another_method": ["This v_O(0) lies 0.09 eV above the lowest that was found at that charge, which lies on site 1 of O's 2 kinds (4 Zr at a mean 2.21 Å in the crystal). The level between the two charges' lowest states, which needs a change of site, is at 4.06 eV from the valence band's edge."]}, "run_times": ["HSE06 relaxation and search for lower electronic states in our DFT code, 4 runs (143 atoms): 19 to 31 s each on one H200.", "HSE06 in our DFT code: both charges' relaxations, the points of both curves, and the searches for lower electronic states (143 atoms): 169 s on one H200.", "HSE06 relaxation of the perfect supercell, and band edges in the primitive cell, in our DFT code (144 atoms): 16 s on one H200.", "HSE06 electron–phonon couplings with the band edges in our DFT code (143 atoms): 135 s on one H200.", "DD-r²SCAN in our DFT code: both charges' relaxations, the points of both curves, and the searches for lower electronic states (143 atoms): 229 s on one H200.", "DD-r²SCAN relaxation of the perfect supercell, and band edges in the primitive cell, in our DFT code (144 atoms): 24 s on one H200.", "HISS in our DFT code: both charges' relaxations, the points of both curves, and the searches for lower electronic states (143 atoms): 194 s on one H200.", "HISS relaxation of the perfect supercell, and band edges in the primitive cell, in our DFT code (144 atoms): 33 s on one H200.", "r²SCAN in our DFT code: both charges' relaxations, the points of both curves, and the searches for lower electronic states (143 atoms): 1,396 s on 32 vCPUs (Intel Xeon).", "r²SCAN relaxation of the perfect supercell, and band edges in the primitive cell, in our DFT code (144 atoms): 12 s on 32 vCPUs (AMD EPYC)."]}